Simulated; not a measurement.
{"formula": "C6H7BrClN", "space_group": "P-1", "property": "electric field gradients and quadrupole couplings", "method": {"name": "r²SCAN+rVV10", "program": "dft", "known_error": "In our tests on 74 crystals, 83 quadrupole couplings of various elements lay typically 10% from the measured ones, and within 25% four times in five, though small ones can be far off."}, "notes": ["The gradients are for atoms at rest. Vzz is the tensor's principal value of largest size. A coupling is the size of eQVzz/h, for the isotope's tabulated quadrupole moment Q (Stone, IAEA, INDC(NDS)-0833, 2021). A site's number counts its element's sites in the structure's order.", "Our tests had no ²H, and no ¹⁴N in a molecule. Where water or a CH₃, NH₃ or NH₄ group turns, a measured coupling is an average, and can be far smaller.", "The remaining notes are on the crystal's structure and ground state.", "In a crystal of molecules, the gap in r²SCAN+rVV10 was typically 35 to 45% narrower than by G₀W₀ in our tests."], "caution": "Some of these results are doubtful; see the notes after them.", "structure": {"cell": {"a": 4.353, "b": 6.266, "c": 13.672, "alpha": 91.09, "beta": 94.19, "gamma": 102.94}, "sites": [["C", "2i", 0.0115, 0.2701, 0.2999], ["C", "2i", 0.0199, 0.5688, 0.7656], ["C", "2i", 0.0837, 0.4182, 0.1413], ["C", "2i", 0.1477, 0.0982, 0.2756], ["C", "2i", 0.2147, 0.2442, 0.116], ["C", "2i", 0.2512, 0.0849, 0.1824], ["H", "2i", 0.0577, 0.5404, 0.0884], ["H", "2i", 0.0775, 0.296, 0.453], ["H", "2i", 0.1268, 0.4359, 0.7445], ["H", "2i", 0.1705, 0.974, 0.3282], ["H", "2i", 0.2196, 0.5958, 0.5951], ["H", "2i", 0.2576, 0.8701, 0.5897], ["H", "2i", 0.3581, 0.952, 0.162], ["N", "2i", 0.1051, 0.7224, 0.6032], ["Br", "2i", 0.415, 0.2603, 0.5819], ["Cl", "2i", 0.3296, 0.2235, -0.0018]], "relaxed_in": "r²SCAN+rVV10", "starting_structure": "a measured one from the Crystallography Open Database"}, "values": {"sites": {"C1": {"Vzz_1e21_V_per_m2": -3.06, "asymmetry": 0.66}, "C2": {"Vzz_1e21_V_per_m2": 2.83, "asymmetry": 0.14}, "C3": {"Vzz_1e21_V_per_m2": 2.58, "asymmetry": 0.22}, "C4": {"Vzz_1e21_V_per_m2": 2.87, "asymmetry": 0.19}, "C5": {"Vzz_1e21_V_per_m2": -3.55, "asymmetry": 0.65}, "C6": {"Vzz_1e21_V_per_m2": 2.51, "asymmetry": 0.19}, "H1": {"Vzz_1e21_V_per_m2": 2.86, "asymmetry": 0.07, "isotope": "2H", "quadrupole_coupling_size_MHz": 0.198, "highest_NQR_line_MHz": 0.152}, "H2": {"Vzz_1e21_V_per_m2": 2.41, "asymmetry": 0.05, "isotope": "2H", "quadrupole_coupling_size_MHz": 0.167, "highest_NQR_line_MHz": 0.127}, "H3": {"Vzz_1e21_V_per_m2": 2.77, "asymmetry": 0.08, "isotope": "2H", "quadrupole_coupling_size_MHz": 0.191, "highest_NQR_line_MHz": 0.147}, "H4": {"Vzz_1e21_V_per_m2": 2.73, "asymmetry": 0.07, "isotope": "2H", "quadrupole_coupling_size_MHz": 0.189, "highest_NQR_line_MHz": 0.145}, "H5": {"Vzz_1e21_V_per_m2": 2.76, "asymmetry": 0.04, "isotope": "2H", "quadrupole_coupling_size_MHz": 0.191, "highest_NQR_line_MHz": 0.145}, "H6": {"Vzz_1e21_V_per_m2": 2.68, "asymmetry": 0.02, "isotope": "2H", "quadrupole_coupling_size_MHz": 0.185, "highest_NQR_line_MHz": 0.14}, "H7": {"Vzz_1e21_V_per_m2": 2.9, "asymmetry": 0.06, "isotope": "2H", "quadrupole_coupling_size_MHz": 0.2, "highest_NQR_line_MHz": 0.154}, "N": {"Vzz_1e21_V_per_m2": 2.19, "asymmetry": 0.21, "isotope": "14N", "quadrupole_coupling_size_MHz": 1.08, "highest_NQR_line_MHz": 0.87}, "Br": {"Vzz_1e21_V_per_m2": -5.81, "asymmetry": 0.89, "isotope": "79Br", "quadrupole_coupling_size_MHz": 43.4, "highest_NQR_line_MHz": 24.4}, "Cl": {"Vzz_1e21_V_per_m2": 35.4, "asymmetry": 0.15, "Vzz_axis": "towards a neighbouring C", "isotope": "35Cl", "quadrupole_coupling_size_MHz": 69.9, "highest_NQR_line_MHz": 35.1}}}, "ground_state": {"method": "r²SCAN+rVV10", "program": "dft", "energy_above_hull_meV_per_atom": 166, "magnetic_order": "none"}, "notes_on_the_results": {"notes": ["By Löwdin's projections, Cl's p orbital along the axis of Vzz holds 1.28 electrons, and the two across it 1.94 each on average. These counts move charge from anions to cations, so they compare only between sites with like neighbours, and to about 0.03 electron. In our tests such counts followed large changes of a gradient, but not always those of about 10%.", "Where the asymmetry is near 1, Vzz's sign and axis say little.", "The remaining notes are on the crystal's structure and ground state.", "Its volume ends 8% smaller than in the measured structure from which it began. The calculation leaves out thermal and zero-point expansion."]}, "run_times": {"this_property": ["r²SCAN+rVV10 single point with electric field gradients (32 atoms, 120 k-points): 12 s on 16 vCPUs (AMD EPYC).", "r²SCAN+rVV10 single point (32 atoms, 120 k-points): 19 s on 16 vCPUs (AMD EPYC).", "Together these used 8.3 vCPU-minutes."]}}